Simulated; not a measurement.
{"formula": "CsK4Cu3F12", "space_group": "Im-3", "property": "plasma frequency and Fermi velocity", "method": {"name": "r²SCAN", "program": "The DFT code and BoltzTraP2 26.3.1", "known_error": "In our tests on 28 metals, its plasma frequencies missed the measured ones by 13% in the median and were mostly too high, most of all in the magnets Fe and FeSn, at 1.7 and 2.6 times the measured."}, "notes": ["BoltzTraP2 interpolated the bands from 98 irreducible k-points. The sums over the Fermi surface are at 300 K, without spin–orbit coupling. The plasma frequency is Drude's, unscreened. All electrons are taken to have one mean free path λ, which isn't calculated. Correlations that make electrons heavier are left out.", "These are the figures of the magnetic order that is given, and can change much with that order.", "The remaining notes are on the crystal's structure and ground state.", "Without a U, r²SCAN can turn an insulating oxide or halide with moments into a metal.", "r²SCAN can give a metal moments that are too large, or that the real one lacks, and can choose the wrong order."], "caution": "The crystal's structure or ground state is in some doubt; see the notes after the results.", "values": {"plasma_frequency_eV": 0.24, "rms_fermi_velocity_1e5_m_per_s": 0.18, "resistivity_times_mean_free_path_1e-16_ohm_m2": 162, "spin_polarisation_of_current_percent": 100}, "structure": {"cell": {"a": 8.9}, "sites": [["Cs", "2a", 0, 0, 0], ["K", "8c", 0.25, 0.25, 0.25], ["Cu", "6b", 0, 0.5, 0.5], ["F", "24g", 0, 0.1426, 0.3513]], "relaxed_in": "r²SCAN", "starting_structure": "a calculated one from the Alexandria database"}, "ground_state": {"method": "r²SCAN", "program": "dft", "energy_above_hull_meV_per_atom": 107, "magnetic_order": "ferromagnetic", "kind_of_order_is_decided_in_this_method": false}, "notes_on_the_results": {"notes": ["The mean plasma frequency is 0.24 eV for the majority spin and 0.00 eV for the minority spin, which add in squares. In these sums the two spins have 1.20 and 0.00 states per eV and atom. With one relaxation time, the current's spin polarisation is 100%, in favour of the majority spin.", "The remaining notes are on the crystal's structure and ground state.", "The magnetic order is undecided, since the lowest states are too close to rank with confidence.", "The ground state's Fermi level lies less than 0.1 eV above a gap of about 0.9 eV, with 2 electrons between them for every 20 atoms, and less than 0.1 eV below a gap of about 1.6 eV, with 1 hole between them for every 20 atoms. A functional without exact exchange, or a high symmetry, can spread out a carrier that the real crystal traps."]}, "run_times": {"this_property": ["r²SCAN single point with band energies, 5 runs (20 atoms, 256 k-points, spin-polarised): from 27 s (bands at 18 k-points) to 74 s (bands at 320 k-points) on 16 vCPUs, summing to 3.2 min.", "BoltzTraP2, band interpolation and Boltzmann transport, 3 runs (20 atoms, 3 bands): from 3 s (18 irreducible k-points) to 3 s (98 irreducible k-points) on 4 vCPUs (Intel Xeon), summing to 9 s.", "Together these used 52 vCPU-minutes."]}}